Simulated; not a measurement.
{"formula": "CsRbSiTeSe2", "space_group": "C2/m", "property": "Bader charges", "method": {"name": "r²SCAN+rVV10, with Bader's analysis of the density", "program": "our DFT code", "known_error": "In our tests on over 100 crystals, our DFT code's and VASP's mean charges of an element differed by 0.01 e in the median, and by about 0.3 e at most, in perchlorates, where our DFT code's match a calculation with all the electrons."}, "notes": ["Sites are numbered by element in the order of the structure's list, and are given only where an element's atoms differ by 0.05 e or more.", "A Bader charge is not an oxidation state: in a salt it's usually smaller, and in an alloy it also counts how the atoms share the space.", "Our own script averages the atoms' charges, and gives any maximum of the density on a bond between two like atoms of a non-metal or metalloid to those atoms.", "The values leave out spin–orbit coupling.", "The remaining notes are on the crystal's structure and ground state.", "The gap in r²SCAN+rVV10 is typically 20 to 30% too narrow, by our tests."], "values": {"mean_charges_e": {"Cs": 0.79, "Rb": 0.81, "Si": 1.83, "Te": -0.91, "Se": -1.26}, "charges_of_unlike_sites_e": {"Se1": -1.22, "Se2": -1.31}, "mean_basin_volumes_Å3": {"Cs": 40.2, "Rb": 30.1, "Si": 11.1, "Te": 54.2, "Se": 42.3}}, "structure": {"cell": {"a": 14.242, "b": 7.328, "c": 10.45, "beta": 126.08}, "sites": [["Cs", "4i", 0.2187, 0, 0.839], ["Rb", "4i", 0.4245, 0, 0.6381], ["Si", "4i", 0.1164, 0, 0.1781], ["Te", "4i", 0.108, 0, 0.4062], ["Se", "4g", 0, 0.2363, 0], ["Se", "4i", 0.2929, 0, 0.2346]], "relaxed_in": "r²SCAN+rVV10", "starting_structure": "a calculated one from the Open Quantum Materials Database"}, "ground_state": {"method": "r²SCAN+rVV10", "program": "our DFT code", "energy_above_hull_meV_per_atom": 1, "magnetic_order": "none"}, "run_times": {"this_property": ["Our DFT code, r²SCAN+rVV10 single point with Bader charges (12 atoms, 100 k-points): 27 s on 16 vCPUs (Intel Xeon)."]}}